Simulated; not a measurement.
{"formula": "MgAl2O4", "space_group": "Fd-3m", "property": "the optical frequencies, with the atoms that move in each", "method": {"name": "lattice dynamics at Γ, starting from the crystal as relaxed in LDA", "program": "our DFT code", "run_in": "LDA", "as_run": ["Our DFT code calculated the vibrations at Γ by perturbation theory in LDA, for the relaxed crystal."], "in_general": "The harmonic frequencies at the zone centre of the primitive cell are calculated in the ground state's own method and magnetic order, for a metal or an insulator. They leave out the longitudinal shift, anharmonicity and the rest of the zone, so they can't show that a crystal is stable. Against 15 or more crystals' measurements, r²SCAN's and HSE06's highest frequency was typically 2 or 3% off, more if soft. Our DFT code gives the force constants, or VASP the forces on displaced atoms, from which our own scripts take them. The scripts impose the crystal's symmetry and the acoustic sum rule, and find the modes."}, "notes": ["Our DFT code calculated the vibrations at Γ by perturbation theory in LDA, for the relaxed crystal."], "structure": {"origin_choice": 2, "cell": {"a": 8.023}, "sites": [["Mg", "8a", 0.125, 0.125, 0.125], ["Al", "16d", 0.5, 0.5, 0.5], ["O", "32e", 0.2635, 0.2635, 0.2635]], "relaxed_in": "LDA", "starting_structure": "a measured one from the Crystallography Open Database"}, "values": {"lowest_optical_vibration_at_Γ_in_cm⁻¹": 258, "highest_vibration_at_Γ_without_the_longitudinal_shift_in_cm⁻¹": 761}, "notes_on_the_results": {"notes": ["Optical vibrations at Γ in cm⁻¹, each with the element that has the largest share of its kinetic energy: 258 (×3, 77% Al), 304 (×3, 50% Mg), 312 (×3, 70% Mg), 348 (×3, 100% O), 398 (×2, 100% Al), 409 (×2, 100% O), 464 (×3, 77% O), 487 (×3, 53% Al), 558 (×3, 78% O), 580 (×3, 47% Al), 594 (×2, 100% O), 663 (100% Al), 665 (×3, 92% O), 678 (×3, 61% O), 745 (100% O), 761 (100% O). In a polar crystal these are the transverse frequencies.", "Each element's frequency in cm⁻¹, if one of its atoms moved in every primitive cell, all in step, with the other atoms held, as a root mean square over sites and directions: Mg 404, Al 455 and O 525. The root mean square of all the frequencies at Γ, with the three acoustic ones as zero, is 490 cm⁻¹."]}, "run_times": {"this_calculation": ["Our DFT code, LDA DFPT Γ-point phonons with their ground state (14 atoms, 4×4×4 k-mesh): 19 s on 4 vCPUs (Intel Xeon)."]}}